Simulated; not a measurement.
{"formula": "CePt2B", "space_group": "P6_222", "property": "a calculation that gave no result", "of": {"calculation": "small strains"}, "method": {"name": "small strains, for the crystal as relaxed in r²SCAN", "program": "The DFT code for the ground state"}, "notes": ["The remaining notes are on the crystal's structure and ground state.", "r²SCAN leaves the 4f electron of trivalent Ce at the Fermi level, which can make an insulator a metal. A partly filled 4f shell has several states in r²SCAN, and a calculation can end in one that is up to 0.1 eV per atom above the lowest.", "r²SCAN can give a metal moments that are too large, or that the real one lacks, and can choose the wrong order."], "caution": "The crystal's structure or ground state is in some doubt; see the notes after the results.", "structure": {"cell": {"a": 5.481, "c": 7.972}, "sites": [["Ce", "3c", 0.5, 0, 0], ["Pt", "6i", 0.1533, 0.3066, 0], ["B", "3d", 0.5, 0, 0.5]], "relaxed_in": "r²SCAN", "starting_structure": "a measured one from the Crystallography Open Database"}, "ground_state": {"method": "r²SCAN", "program": "dft", "energy_above_hull_meV_per_atom": 0, "magnetic_order": "ferromagnetic", "kind_of_order_is_decided_in_this_method": false}, "notes_on_the_results": {"notes": ["A strained cell's electrons did not reach self-consistency.", "The remaining notes are on the crystal's structure and ground state.", "The magnetic order is undecided, since the lowest states are too close to rank with confidence.", "The magnetic order is in doubt, since the runs that ranked the orders may have filled the orbitals differently.", "Spin–orbit coupling takes the ground state's density of states at the Fermi level from 0.36 to 0.04 per eV per atom."]}, "run_times": {"this_calculation": ["r²SCAN relaxation in a fixed cell for the elastic constants, 2 runs (12 atoms, 1,521 k-points, spin-polarised, 3 steps): 5.4 to 5.5 min each on 16 vCPUs (AMD EPYC).", "r²SCAN relaxation in a fixed cell for the elastic constants, with its SCF unconverged, 4 runs (12 atoms, 1,521 k-points, spin-polarised): 26 to 60 min each on 16 vCPUs (AMD EPYC), summing to 2.7 h.", "Together these used 46 vCPU-hours."]}}